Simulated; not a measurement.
{"formula": "CeCuIn", "space_group": "P-62m", "property": "a calculation that gave no result", "of": {"calculation": "small strains"}, "method": {"name": "small strains, for the crystal as relaxed in r²SCAN", "program": "The DFT code for the ground state"}, "notes": ["The remaining notes are on the crystal's structure and ground state.", "r²SCAN leaves the 4f electron of trivalent Ce at the Fermi level, which can make an insulator a metal. A partly filled 4f shell has several states in r²SCAN, and a calculation can end in one that is up to 0.1 eV per atom above the lowest.", "r²SCAN can give a metal moments that are too large, or that the real one lacks, and can choose the wrong order."], "caution": "The crystal's structure or ground state is in some doubt; see the notes after the results.", "structure": {"cell": {"a": 7.394, "c": 4.305}, "sites": [["Ce", "3f", 0.418, 0, 0], ["Cu", "1a", 0, 0, 0], ["Cu", "2d", "1/3", "2/3", 0.5], ["In", "3g", 0.7561, 0, 0.5]], "relaxed_in": "r²SCAN", "starting_structure": "a calculated one from the Materials Project"}, "ground_state": {"method": "r²SCAN", "program": "dft", "energy_above_hull_meV_per_atom": 0, "magnetic_order": "antiferromagnetic"}, "notes_on_the_results": {"notes": ["A strained cell's electrons did not reach self-consistency.", "The remaining notes are on the crystal's structure and ground state.", "Learned potentials relaxed some other structures of this formula and put them higher, and DFT didn't calculate them, so one may still be lower.", "In its magnetic order, a distortion shifts atoms by up to 0.03 Å, which is averaged out in the structure that is given."]}, "run_times": {"this_calculation": ["r²SCAN relaxation in a fixed cell for the elastic constants, with its SCF unconverged, 10 runs (18 atoms, 264 k-points, spin-polarised): 10 to 44 min each on 16 vCPUs (AMD EPYC), summing to 3.4 h.", "r²SCAN relaxation in a fixed cell for the elastic constants, 5 runs (18 atoms, 264 k-points, spin-polarised): from 25 min (4 steps) to 79 min (6 steps) on 16 vCPUs, summing to 3.3 h.", "Together these used 107 vCPU-hours."]}}